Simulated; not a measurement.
{"formula": "AgGaS2", "space_group": "Pmn2_1", "property": "electric field gradients and quadrupole couplings", "method": {"name": "r²SCAN", "program": "dft", "known_error": "In our tests on 74 crystals, 83 quadrupole couplings of various elements lay typically 10% from the measured ones, and within 25% four times in five, though small ones can be far off."}, "notes": ["The gradients are for atoms at rest. Vzz is the tensor's principal value of largest size. A coupling is the size of eQVzz/h, for the isotope's tabulated quadrupole moment Q (Stone, IAEA, INDC(NDS)-0833, 2021). A site's number counts its element's sites in the structure's order.", "The remaining notes are on the crystal's structure and ground state.", "r²SCAN puts Cu's and Ag's filled d levels too high, so such a compound's gap is typically 0.6 to 1.1 eV too narrow, and can close."], "caution": "The crystal's structure or ground state is in some doubt; see the notes after the results.", "structure": {"cell": {"a": 3.853, "b": 8.062, "c": 5.617}, "sites": [["Ag", "2a", 0, 0.1358, 0], ["Ga", "2a", 0, 0.6283, 0.0201], ["S", "2a", 0, 0.3952, 0.2711], ["S", "2a", 0, 0.8617, 0.2102]], "relaxed_in": "r²SCAN", "starting_structure": "a calculated one from the Alexandria database"}, "values": {"sites": {"Ag": {"Vzz_1e21_V_per_m2": 3.15, "asymmetry": 0.18}, "Ga": {"Vzz_1e21_V_per_m2": -8.39, "asymmetry": 0.03, "Vzz_axis": "towards a neighbouring S", "isotope": "69Ga", "quadrupole_coupling_size_MHz": 34.7, "highest_NQR_line_MHz": 17.4}, "S1": {"Vzz_1e21_V_per_m2": -7.93, "asymmetry": 0.05, "isotope": "33S", "quadrupole_coupling_size_MHz": 13.3, "highest_NQR_line_MHz": 6.65}, "S2": {"Vzz_1e21_V_per_m2": 11.3, "asymmetry": 0.33, "isotope": "33S", "quadrupole_coupling_size_MHz": 18.9, "highest_NQR_line_MHz": 9.62}}}, "ground_state": {"method": "r²SCAN", "program": "dft", "energy_above_hull_meV_per_atom": 109, "magnetic_order": "none"}, "notes_on_the_results": {"notes": ["Among the atoms of Ga, Vzz lies along 2 different directions.", "By Löwdin's projections, Ga's p orbital along the axis of Vzz holds 0.58 electrons, and the two across it 0.54 each on average. These counts move charge from anions to cations, so they compare only between sites with like neighbours, and to about 0.03 electron. In our tests an imbalance of under 0.2 electron followed the gradient poorly.", "The remaining notes are on the crystal's structure and ground state.", "The crystal lies 109 meV per atom above another structure of this formula, one from the Materials Project in space group I-42d."]}, "run_times": {"this_property": ["r²SCAN single point with electric field gradients (8 atoms, 210 k-points): 15 s on 4 vCPUs (AMD EPYC).", "r²SCAN single point (8 atoms, 210 k-points): 19 s on 4 vCPUs (AMD EPYC).", "Together these used 2.3 vCPU-minutes."]}}